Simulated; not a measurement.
{"material": "amorphous Si₀.₇In₀.₃O₁.₈₅ on monolayer MoS₂", "family": "amorphous insulators on monolayer channels", "design": {"channel": "MoS2", "host": "Si", "guest": "In", "share": 0.3, "nitrogen": 0}, "what": "one periodic stack of amorphous Si₀.₇In₀.₃O₁.₈₅ and monolayer MoS₂, with two interfaces", "formula": "In14Mo12H8O89S24Si32", "method": "A stack is periodic, with one perfect trigonal prismatic sheet of 12 formula units between the two faces of a film of the insulator. The film was melted and quenched alone by the learned potential PET-MAD, with every mass set to 25 u, and four hydrogens on each face, which extra anions balance (two H₂O in an oxide). Restraints kept it within 21 Å, the anions apart, and each hydrogen on an anion near its face. That potential, with D3's dispersion, laid the sheet on the film and set the stack's height. Then r²SCAN+rVV10 relaxed its atoms for up to about eight steps at Γ, and r²SCAN at one other k-point lined up the sheet and the film's middle by the potentials at their atoms. The insulator's edges are medians over 6 cells of the glass alone, which PET-MAD quenched and r²SCAN relaxed. They are from PBE0 with 1/ε∞ of exact exchange, in one snapshot of PET-MAD's zero-point and 300 K vibrations. The sheet is cut from the 2H crystal, as r²SCAN+rVV10 relaxes that. Its edges are the free sheet's in HSE06, each moved as spin–orbit coupling moves r²SCAN's. The code is our DFT code, but for the crystal, the spin–orbit shifts and the glass's ε∞, which are VASP's.", "check_against_measurements": {"summary": "This method failed its check, against 20 barriers for holes by photoemission on MoS₂ and WS₂ of one or more layers. A change of insulator was 1.31 eV off (root mean square), where 0.5 was allowed and predicting no change gives 1.28. The values were 1.0 eV off, and the worst, one each of TiO₂ and ZnO, 2.5 eV. Three changes of channel on silica were 0.95 eV off, against 0.57. Six conduction edges by internal photoemission were from 0.4 eV too low to 1.4 eV too high. These figures are from before hydrogen was tethered to the anions in the melt. The channel's gap, which the barrier for electrons subtracts, is unchecked, as are the density, the permittivity and the bonds.", "properties": {}}, "caveats": ["The barriers rest on the dipoles of the film's faces, which the potential and the assumed amount of hydrogen set, and the standard errors leave that out. The potential feels no long-range field, and nothing keeps a film unpolarised. So a stack's barriers are for the film's middle, between faces whose own can differ by 2 eV. An insulator that is grown on a sheet may meet it quite differently, and its screening of the sheet's gap isn't included.", "A stack has a gap if r²SCAN gives it over 0.3 eV at its one k-point. The others are averaged in, and the mean is unsound if they are the majority.", "By our own rule, a cell is partly crystallised if its cations' strongest Bragg peak is over half a perfect crystal's. Glassy ones have 0.15 to 0.4 of it, and some lie between.", "The hybrid's gaps of these glasses can miss those of real films by about 2 eV either way. Silica's is 9.9 eV against a measured 8.9 (Afanas'ev and Stesmans, 2000).", "The quick quench leaves defects in some films, such as molecules of water, or silicon with under four anions."], "against_photoemission": "This very pair wasn't compared. In the check's SiO₂ on monolayer MoS₂, the insulator's conduction edge over the channel's valence edge is 1.41 eV above one group's measured value. In the check's SiO₂ on multilayer MoS₂, the insulator's conduction edge over the channel's valence edge is 0.97 eV above one group's measured value. This design may miss by another amount.", "this_stack": {"electron_barrier_ev": 1.321, "hole_barrier_ev": 2.967, "r2scan_gap_at_one_k_point_ev": 2.012}, "mean_of_all_stacks": {"electron_barrier_ev": 0.932, "hole_barrier_ev": 3.357, "percent_with_a_gap": 100.0}, "partly_crystallised": false, "strongest_bragg_peak_of_the_cations": 0.159, "closest_pair_across_without_hydrogen": {"atoms": "S–In", "angstrom": 2.57}, "hydrogens_on_no_anion": 0, "oxygens_with_two_or_more_hydrogens": 1, "silicons_with_under_four_anions": 0, "quench_ps": 14.7, "structure_from_learned_potential": {"lattice_angstrom": [[11.0, 0.0, 0.0], [-5.5, 9.526, 0.0], [0.0, 0.0, 26.599]], "sites_fractional": [["Mo", 0.1572, 0.6568, 0.0519], ["S", 0.8237, 0.3229, 0.9926], ["S", 0.8246, 0.326, 0.1099], ["Mo", 0.3251, 0.9917, 0.0527], ["S", 0.9905, 0.6569, 0.9929], ["S", 0.9878, 0.6534, 0.109], ["Mo", 0.1571, 0.1585, 0.0524], ["S", 0.8239, 0.8239, 0.9937], ["S", 0.8279, 0.8264, 0.1107], ["Mo", 0.3249, 0.4907, 0.0526], ["S", 0.9912, 0.1567, 0.9934], ["S", 0.9911, 0.1589, 0.1107], ["Mo", 0.4924, 0.8244, 0.0529], ["S", 0.1591, 0.4904, 0.9935], ["S", 0.1565, 0.4903, 0.1105], ["Mo", 0.4908, 0.3239, 0.052], ["S", 0.1576, 0.9915, 0.9945], ["S", 0.1554, 0.9909, 0.1108], ["Mo", 0.6583, 0.6572, 0.0529], ["S", 0.3243, 0.3242, 0.9939], ["S", 0.3245, 0.3243, 0.1108], ["Mo", 0.8263, 0.992, 0.0522], ["S", 0.4927, 0.658, 0.9948], ["S", 0.4912, 0.6577, 0.1115], ["Mo", 0.6585, 0.1584, 0.0518], ["S", 0.3268, 0.8258, 0.9944], ["S", 0.324, 0.8247, 0.1105], ["Mo", 0.8229, 0.4892, 0.0507], ["S", 0.4908, 0.1576, 0.9937], ["S", 0.4923, 0.1588, 0.1107], ["Mo", 0.9904, 0.8224, 0.0516], ["S", 0.6559, 0.4909, 0.9932], ["S", 0.6583, 0.4895, 0.1104], ["Mo", 0.9902, 0.3235, 0.0517], ["S", 0.6587, 0.9902, 0.9939], ["S", 0.6598, 0.993, 0.1106], ["O", 0.4123, 0.7459, 0.7991], ["Si", 0.7485, 0.9109, 0.3524], ["O", 0.132, 0.6905, 0.2941], ["O", 0.9489, 0.4, 0.8761], ["Si", 0.866, 0.308, 0.4367], ["O", 0.037, 0.6574, 0.4404], ["Si", 0.4429, 0.5192, 0.7339], ["O", 0.4495, 0.6395, 0.8837], ["O", 0.6123, 0.5668, 0.7325], ["Si", 0.9137, 0.3106, 0.7253], ["O", 0.8476, 0.2329, 0.2183], ["O", 0.3295, 0.8291, 0.3717], ["O", 0.7281, 0.1516, 0.4418], ["O", 0.5979, 0.371, 0.3447], ["Si", 0.7135, 0.5227, 0.7667], ["In", 0.1963, 0.3932, 0.6575], ["Si", 0.7502, 0.4668, 0.3204], ["O", 0.6602, 0.5239, 0.5321], ["O", 0.1533, 0.6724, 0.8966], ["Si", 0.0843, 0.54, 0.8558], ["O", 0.9575, 0.7922, 0.874], ["Si", 0.7798, 0.7327, 0.2817], ["Si", 0.0744, 0.3804, 0.3509], ["Si", 0.915, 0.0821, 0.6649], ["O", 0.6304, 0.3554, 0.7705], ["O", 0.3311, 0.2136, 0.4054], ["O", 0.803, 0.3294, 0.6909], ["O", 0.588, 0.685, 0.4721], ["In", 0.9911, 0.8878, 0.205], ["O", 0.5465, 0.9171, 0.4762], ["Si", 0.3644, 0.9878, 0.7449], ["O", 0.4358, 0.9007, 0.7189], ["O", 0.7798, 0.7895, 0.2253], ["Si", 0.6411, 0.5699, 0.4769], ["Si", 0.8234, 0.7535, 0.8401], ["Si", 0.5546, 0.2354, 0.8145], ["In", 0.7392, 0.9047, 0.4753], ["In", 0.795, 0.6595, 0.5818], ["O", 0.16, 0.3037, 0.3693], ["O", 0.0782, 0.0634, 0.249], ["O", 0.8886, 0.0819, 0.5122], ["O", 0.1825, 0.5456, 0.3617], ["O", 0.6921, 0.7279, 0.6396], ["O", 0.0918, 0.7791, 0.2044], ["O", 0.8555, 0.6144, 0.7331], ["Si", 0.5824, 0.0801, 0.4734], ["O", 0.4464, 0.2628, 0.8459], ["O", 0.0143, 0.5702, 0.5366], ["O", 0.2972, 0.0077, 0.885], ["O", 0.4794, 0.0813, 0.7884], ["In", 0.3703, 0.1659, 0.6385], ["O", 0.8013, 0.4119, 0.4419], ["Si", 0.1216, 0.6772, 0.493], ["O", 0.8244, 0.51, 0.6236], ["O", 0.8113, 0.9131, 0.406], ["O", 0.9896, 0.3448, 0.4746], ["O", 0.5406, 0.4238, 0.4465], ["O", 0.1472, 0.271, 0.5319], ["O", 0.0784, 0.0055, 0.5322], ["Si", 0.4345, 0.2619, 0.4568], ["O", 0.2621, 0.6764, 0.2112], ["In", 0.4733, 0.1714, 0.3581], ["O", 0.9901, 0.5065, 0.2223], ["Si", 0.012, 0.0032, 0.3035], ["In", 0.0623, 0.6291, 0.6134], ["O", 0.6791, 0.2461, 0.8509], ["Si", 0.6877, 0.8435, 0.6019], ["O", 0.8, 0.3692, 0.2922], ["O", 0.6191, 0.9426, 0.3562], ["O", 0.3442, 0.0874, 0.7073], ["O", 0.2054, 0.5069, 0.84], ["O", 0.2488, 0.6496, 0.485], ["O", 0.7607, 0.8257, 0.5521], ["O", 0.8768, 0.3213, 0.7831], ["In", 0.01, 0.3653, 0.5492], ["O", 0.4112, 0.5072, 0.7935], ["Si", 0.7587, 0.3438, 0.6341], ["In", 0.1481, 0.8425, 0.8462], ["Si", 0.875, 0.5739, 0.4228], ["Si", 0.4822, 0.7963, 0.7428], ["O", 0.7167, 0.8003, 0.8641], ["O", 0.2175, 0.871, 0.7722], ["In", 0.4329, 0.7008, 0.515], ["In", 0.7663, 0.9598, 0.8113], ["Si", 0.373, 0.6002, 0.8301], ["O", 0.9429, 0.9589, 0.6805], ["O", 0.1267, 0.0579, 0.3493], ["O", 0.2776, 0.0005, 0.591], ["O", 0.8643, 0.5685, 0.3622], ["O", 0.3261, 0.307, 0.6054], ["Si", 0.9169, 0.3641, 0.2562], ["In", 0.6267, 0.0721, 0.591], ["O", 0.4722, 0.0362, 0.3095], ["O", 0.0321, 0.2051, 0.6321], ["Si", 0.0466, 0.1167, 0.5051], ["O", 0.0889, 0.1241, 0.446], ["O", 0.7614, 0.0011, 0.6307], ["O", 0.653, 0.9568, 0.2388], ["O", 0.0458, 0.6195, 0.8133], ["O", 0.0366, 0.3603, 0.2918], ["O", 0.3942, 0.7506, 0.2998], ["O", 0.8816, 0.0282, 0.3185], ["In", 0.7944, 0.7807, 0.7132], ["O", 0.7915, 0.6458, 0.4473], ["O", 0.8744, 0.8513, 0.7875], ["O", 0.431, 0.652, 0.7106], ["O", 0.58, 0.1371, 0.5278], ["O", 0.9453, 0.8314, 0.2999], ["O", 0.0709, 0.4387, 0.7142], ["Si", 0.8342, 0.2709, 0.841], ["Si", 0.3171, 0.3421, 0.547], ["O", 0.15, 0.496, 0.6036], ["O", 0.1598, 0.7366, 0.6742], ["Si", 0.1658, 0.1733, 0.3931], ["O", 0.5446, 0.8438, 0.5826], ["Si", 0.1182, 0.6662, 0.2327], ["Si", 0.2448, 0.6931, 0.3336], ["O", 0.6529, 0.8678, 0.7464], ["O", 0.686, 0.7616, 0.3218], ["O", 0.9279, 0.3187, 0.3805], ["In", 0.071, 0.6515, 0.7379], ["O", 0.3601, 0.2464, 0.5099], ["O", 0.4886, 0.146, 0.4424], ["O", 0.0105, 0.7883, 0.5901], ["O", 0.8881, 0.1524, 0.7158], ["O", 0.7394, 0.5709, 0.2796], ["O", 0.3419, 0.3842, 0.7021], ["O", 0.7378, 0.5882, 0.8227], ["O", 0.8231, 0.2763, 0.5942], ["O", 0.8435, 0.1326, 0.8516], ["Si", 0.1403, 0.9145, 0.5575], ["O", 0.3901, 0.5047, 0.5382], ["Si", 0.4688, 0.8985, 0.3325], ["O", 0.5895, 0.2266, 0.6294], ["O", 0.1784, 0.8374, 0.5128], ["H", 0.3341, 0.7032, 0.2369], ["H", 0.5751, 0.9298, 0.2164], ["H", 0.7834, 0.1371, 0.2299], ["H", 0.6898, 0.8942, 0.2309], ["H", 0.26, 0.0087, 0.9177], ["H", 0.2285, 0.6869, 0.919], ["H", 0.3795, 0.1761, 0.8638], ["H", 0.5536, 0.6993, 0.8813]]}, "structure_after_r2scan": {"lattice_angstrom": [[11.0, 0.0, 0.0], [-5.5, 9.526, 0.0], [0.0, 0.0, 26.599]], "sites_fractional": [["Mo", 0.0905, 0.6556, 0.0534], ["S", 0.7569, 0.3212, 0.9939], ["S", 0.7567, 0.3226, 0.1116], ["Mo", 0.259, 0.9892, 0.0536], ["S", 0.9241, 0.654, 0.9937], ["S", 0.9213, 0.6536, 0.1112], ["Mo", 0.0898, 0.1572, 0.0533], ["S", 0.7568, 0.8213, 0.9927], ["S", 0.7557, 0.8216, 0.1102], ["Mo", 0.2576, 0.489, 0.0537], ["S", 0.9249, 0.1569, 0.9937], ["S", 0.922, 0.1543, 0.1117], ["Mo", 0.425, 0.8223, 0.053], ["S", 0.0907, 0.4881, 0.9952], ["S", 0.0899, 0.4881, 0.1121], ["Mo", 0.4232, 0.3218, 0.053], ["S", 0.0912, 0.9896, 0.9949], ["S", 0.0873, 0.9869, 0.111], ["Mo", 0.59, 0.6552, 0.0519], ["S", 0.2567, 0.3228, 0.9944], ["S", 0.2574, 0.3226, 0.1121], ["Mo", 0.7579, 0.9889, 0.0518], ["S", 0.4216, 0.6552, 0.9944], ["S", 0.426, 0.6561, 0.1117], ["Mo", 0.5906, 0.1558, 0.0529], ["S", 0.2584, 0.8233, 0.9952], ["S", 0.2601, 0.8225, 0.1113], ["Mo", 0.7565, 0.488, 0.0523], ["S", 0.4239, 0.1555, 0.9944], ["S", 0.4252, 0.1565, 0.112], ["Mo", 0.9212, 0.8192, 0.0519], ["S", 0.5893, 0.4874, 0.9935], ["S", 0.5906, 0.4894, 0.1112], ["Mo", 0.9229, 0.3214, 0.0532], ["S", 0.5905, 0.9892, 0.9936], ["S", 0.5921, 0.9892, 0.1113], ["O", 0.4185, 0.7248, 0.7998], ["Si", 0.7761, 0.9215, 0.3513], ["O", 0.1609, 0.7054, 0.2957], ["O", 0.9543, 0.388, 0.876], ["Si", 0.8911, 0.3175, 0.436], ["O", 0.0606, 0.6675, 0.4404], ["Si", 0.4487, 0.4998, 0.7336], ["O", 0.456, 0.6121, 0.8836], ["O", 0.6185, 0.5517, 0.7313], ["Si", 0.9258, 0.3025, 0.726], ["O", 0.8656, 0.2539, 0.2179], ["O", 0.3607, 0.8403, 0.372], ["O", 0.7529, 0.1608, 0.4405], ["O", 0.6144, 0.3852, 0.3429], ["Si", 0.72, 0.5081, 0.7656], ["In", 0.2088, 0.3875, 0.658], ["Si", 0.7702, 0.4808, 0.3209], ["O", 0.6722, 0.5261, 0.5352], ["O", 0.1637, 0.6621, 0.8954], ["Si", 0.0917, 0.5266, 0.8558], ["O", 0.959, 0.7722, 0.874], ["Si", 0.8126, 0.7479, 0.2797], ["Si", 0.1014, 0.3923, 0.3495], ["Si", 0.9265, 0.0745, 0.666], ["O", 0.6361, 0.3404, 0.7687], ["O", 0.3567, 0.228, 0.4063], ["O", 0.8219, 0.3282, 0.6901], ["O", 0.6085, 0.6892, 0.4728], ["In", 0.0304, 0.9142, 0.2038], ["O", 0.571, 0.925, 0.4757], ["Si", 0.3734, 0.9733, 0.7451], ["O", 0.4411, 0.8818, 0.7202], ["O", 0.8194, 0.8093, 0.2235], ["Si", 0.6624, 0.5752, 0.4795], ["Si", 0.8268, 0.7374, 0.8399], ["Si", 0.5603, 0.2217, 0.8134], ["In", 0.7616, 0.9083, 0.4754], ["In", 0.8139, 0.6635, 0.5829], ["O", 0.1828, 0.3099, 0.3664], ["O", 0.1143, 0.0807, 0.252], ["O", 0.9095, 0.0867, 0.5123], ["O", 0.2152, 0.5566, 0.3604], ["O", 0.7014, 0.7238, 0.6393], ["O", 0.1215, 0.7969, 0.2061], ["O", 0.863, 0.6022, 0.7328], ["Si", 0.6071, 0.0883, 0.472], ["O", 0.4478, 0.2479, 0.8421], ["O", 0.0351, 0.5726, 0.5358], ["O", 0.2789, 0.0035, 0.8856], ["O", 0.4892, 0.0654, 0.7889], ["In", 0.387, 0.1734, 0.6417], ["O", 0.8263, 0.421, 0.4421], ["Si", 0.1436, 0.6825, 0.493], ["O", 0.8432, 0.5109, 0.6232], ["O", 0.8294, 0.9122, 0.4057], ["O", 0.0129, 0.3502, 0.4744], ["O", 0.569, 0.4313, 0.4473], ["O", 0.1662, 0.2713, 0.5333], ["O", 0.0961, 0.0038, 0.5286], ["Si", 0.4599, 0.2698, 0.4572], ["O", 0.2796, 0.6802, 0.2112], ["In", 0.4931, 0.1845, 0.3561], ["O", 0.0067, 0.5252, 0.2256], ["Si", 0.0437, 0.0148, 0.3052], ["In", 0.0807, 0.6302, 0.612], ["O", 0.6852, 0.238, 0.8506], ["Si", 0.701, 0.8429, 0.6022], ["O", 0.823, 0.3812, 0.2962], ["O", 0.6499, 0.9581, 0.3541], ["O", 0.3585, 0.0756, 0.7071], ["O", 0.2102, 0.4891, 0.8406], ["O", 0.2704, 0.6552, 0.4833], ["O", 0.7794, 0.8305, 0.553], ["O", 0.8824, 0.3122, 0.7829], ["In", 0.0255, 0.3633, 0.549], ["O", 0.4139, 0.4851, 0.7928], ["Si", 0.7761, 0.3442, 0.6337], ["In", 0.1513, 0.8286, 0.8461], ["Si", 0.897, 0.5841, 0.4244], ["Si", 0.4859, 0.7758, 0.7435], ["O", 0.7194, 0.7844, 0.8628], ["O", 0.2248, 0.8592, 0.7722], ["In", 0.453, 0.7065, 0.5139], ["In", 0.7708, 0.9453, 0.8111], ["Si", 0.378, 0.5779, 0.8305], ["O", 0.9502, 0.9482, 0.6812], ["O", 0.1577, 0.0654, 0.3512], ["O", 0.2936, 0.0108, 0.5922], ["O", 0.878, 0.5828, 0.3643], ["O", 0.3485, 0.3148, 0.6052], ["Si", 0.9372, 0.3802, 0.2575], ["In", 0.6418, 0.0739, 0.5901], ["O", 0.4974, 0.0488, 0.3092], ["O", 0.0471, 0.1966, 0.6338], ["Si", 0.0675, 0.1205, 0.5044], ["O", 0.1104, 0.1362, 0.4453], ["O", 0.7735, 0.9991, 0.6316], ["O", 0.6944, 0.9744, 0.2334], ["O", 0.0548, 0.6064, 0.8127], ["O", 0.0593, 0.3736, 0.2908], ["O", 0.4242, 0.7658, 0.2987], ["O", 0.9151, 0.0421, 0.3208], ["In", 0.8012, 0.769, 0.7135], ["O", 0.8182, 0.6547, 0.4537], ["O", 0.881, 0.8386, 0.7878], ["O", 0.4334, 0.6314, 0.7107], ["O", 0.6038, 0.145, 0.5266], ["O", 0.9752, 0.8437, 0.3007], ["O", 0.0853, 0.4285, 0.7164], ["Si", 0.8394, 0.26, 0.8407], ["Si", 0.3374, 0.3468, 0.5467], ["O", 0.1615, 0.4904, 0.6047], ["O", 0.173, 0.7279, 0.6746], ["Si", 0.1914, 0.1842, 0.3931], ["O", 0.5588, 0.8442, 0.582], ["Si", 0.1421, 0.6805, 0.2342], ["Si", 0.2758, 0.7058, 0.3333], ["O", 0.657, 0.8486, 0.7464], ["O", 0.7153, 0.7767, 0.3182], ["O", 0.9572, 0.3345, 0.3804], ["In", 0.0791, 0.6396, 0.7374], ["O", 0.3823, 0.2529, 0.5096], ["O", 0.5126, 0.1539, 0.4412], ["O", 0.0291, 0.7918, 0.5901], ["O", 0.8972, 0.1432, 0.7168], ["O", 0.7682, 0.585, 0.2781], ["O", 0.3501, 0.3636, 0.7016], ["O", 0.7409, 0.5729, 0.8214], ["O", 0.8386, 0.275, 0.5936], ["O", 0.8459, 0.1197, 0.8501], ["Si", 0.1595, 0.919, 0.558], ["O", 0.4045, 0.5083, 0.5367], ["Si", 0.4977, 0.9126, 0.332], ["O", 0.606, 0.2286, 0.6298], ["O", 0.2036, 0.8405, 0.5157], ["H", 0.3567, 0.7114, 0.235], ["H", 0.6216, 0.9456, 0.208], ["H", 0.8083, 0.1555, 0.2282], ["H", 0.7327, 0.9112, 0.2284], ["H", 0.2239, 0.0083, 0.913], ["H", 0.2355, 0.6752, 0.9193], ["H", 0.3782, 0.1641, 0.8609], ["H", 0.5593, 0.6757, 0.8814]]}, "definitions": "The barrier for holes is the channel's valence edge less the insulator's, and that for electrons is the insulator's conduction edge less the channel's. By our own rule, the glass's valence edge passes over one filled level for every 20 anions, which in oxides usually puts it 0.2 to 0.7 eV under the highest, and with nitrogen can put it further. Its conduction edge passes over up to as many empty levels that are spread over fewer than ten atoms.", "run_times": ["r²SCAN and HSE06 on the channel in our DFT code, 2 runs (3 to 12 atoms): 8 to 30 s each on 16 vCPUs (AMD EPYC, Intel Xeon).", "melt, quench and vibrations of the glass with PET-MAD, 6 runs (114 atoms): 982 to 2,433 s each on 4 vCPUs (AMD EPYC, Intel Xeon).", "r²SCAN relaxation of the glass in our DFT code, 6 runs (114 atoms): 169 to 871 s each on 16 vCPUs (AMD EPYC).", "levels of the glass in our DFT code, once with HSE06 and twice with dielectric-dependent PBE0, 6 runs (114 atoms): 224 to 429 s each on 16 vCPUs (AMD EPYC, Intel Xeon).", "melt and quench of the film with PET-MAD, 16 runs (143 atoms): 878 to 2,647 s each on 4 vCPUs (AMD EPYC, Intel Xeon).", "relaxation of the sheet on the film with PET-MAD and D3, 16 runs (179 atoms): 324 to 629 s each on 4 vCPUs (AMD EPYC).", "r²SCAN+rVV10 relaxation of the stack in our DFT code, 16 runs (179 atoms): 56 to 141 s each on 16 vCPUs (AMD EPYC, Intel Xeon)."]}